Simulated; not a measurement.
{"formula": "Mg3Se2S", "space_group": "Cc", "property": "second-order optical susceptibility", "method": {"name": "r²SCAN perturbation theory to third order, for the electrons at low frequency with the ions held, on the structure from r²SCAN+rVV10", "program": "The DFT code, with our own scripts for the figures over directions", "known_error": "In our tests on 17 crystals with gaps over 1.5 eV in r²SCAN, a main entry was typically 15% from the one measured with infrared light and at worst 3 times it, in NaNO₂, and small entries were far rougher."}, "notes": ["The response has local fields but no excitons, and keeps r²SCAN's own gap, which is about 3.5 eV on its k-mesh, though a mesh can miss the band edges.", "d is half of χ⁽²⁾, in Voigt's notation with x along a, y along b and z normal to both. Symmetry, and Kleinman's at low frequency, gives the entries that aren't listed, and all change sign in the inverted crystal.", "A powder's d is Kurtz and Perry's root mean square over orientations, which ignores phase matching. The largest d is a size, without its sign.", "Miller's ratio is the powder's d over the cube of the mean linear susceptibility.", "The remaining notes are on the crystal's structure and ground state.", "The gap in r²SCAN+rVV10 is typically 20 to 30% too narrow, by our tests."], "values": {"powder_d_pm_per_V": 2.14, "largest_d_with_pump_and_harmonic_polarised_alike_pm_per_V": 2.97, "light_polarised_for_that_d": "along z", "d_pm_per_V": {"d33": -2.97, "d11": 2.06, "d12": -2.05, "d32": 1.47, "d31": 1.46, "d13": -0.01}, "refractive_indices_for_light_polarised": {"at θ = 78° from z and φ = 180° from x": 2.023, "along b": 2.024, "at θ = 12° from z and φ = 0° from x": 2.024}, "miller_ratio_pm_per_V": 0.072}, "structure": {"cell": {"a": 7.143, "b": 12.379, "c": 7.138, "beta": 109.4}, "sites": [["Mg", "4a", 0, 0.0774, 0], ["Mg", "4a", 0.0032, 0.2436, 0.5133], ["Mg", "4a", 0.0176, 0.4162, 0.0138], ["Se", "4a", 0.3811, 0.0839, 0.1337], ["Se", "4a", 0.3824, 0.2525, 0.6336], ["S", "4a", 0.3818, 0.4186, 0.1342]], "relaxed_in": "r²SCAN+rVV10", "starting_structure": "a calculated one from the Alexandria database"}, "ground_state": {"method": "r²SCAN+rVV10", "program": "dft", "energy_above_hull_meV_per_atom": 39, "magnetic_order": "none"}, "run_times": {"this_property": ["r²SCAN DFPT Raman tensors and χ⁽²⁾ with their ground state (12 atoms, 3×3×3 k-mesh, 5×5×5 k-mesh for the density and further k-points of its own for the field's response): 3.0 min on 16 vCPUs (AMD EPYC)."]}}